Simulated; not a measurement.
{"formula": "KGdZnS3", "space_group": "Cmcm", "property": "refractive index and optical absorption", "method": {"name": "r²SCAN+rVV10 by independent particles, moved to HSE06's gap, without excitons, local fields, phonons or spin–orbit coupling", "program": "dft", "known_error": "We have no test on magnets, and in our tests on 54 other crystals with direct gaps over 1.2 eV, it missed the refractive index measured below the gap by 3% on average."}, "notes": ["In a magnet one shift for all transitions is crude, and those within an ion's own shell, which colour many such crystals, are missing. r²SCAN+rVV10 misplaces the f levels of Gd, so the transitions from or to them are unreliable.", "The onsets share the error of HSE06's gap. In our tests on 150 semiconductors to which it gave 1 to 4 eV, HSE06 missed the measured gap by 0.3 eV on average, and was up to about 1 eV too narrow in ionic ones.", "The remaining notes are on the crystal's structure and ground state.", "The gap in r²SCAN+rVV10 is typically 20 to 30% too narrow, by our tests.", "r²SCAN+rVV10 can choose the wrong magnetic order, or give one to a crystal that really has none."], "structure": {"cell": {"a": 3.99, "b": 13.849, "c": 10.603}, "sites": [["K", "4c", 0, 0.2564, 0.25], ["Gd", "4a", 0, 0, 0], ["Zn", "4c", 0, 0.5383, 0.25], ["S", "4c", 0, 0.9377, 0.25], ["S", "8f", 0, 0.3727, 0.5676]], "relaxed_in": "r²SCAN+rVV10", "starting_structure": "a calculated one from the Alexandria database"}, "values": {"refractive_index_at_long_wavelengths": 2.2, "electronic_permittivity": 4.84, "refractive_index_at_589_nm": 2.3, "refractive_index_at_589_nm_by_polarisation": {"along a": 2.34, "along b": 2.21, "along c": 2.34}, "birefringence_at_long_wavelengths": 0.113, "birefringence_at_589_nm": 0.136, "abbe_number": 17, "onset_of_direct_absorption_at_1_per_μm_eV": 3.75, "onset_above_band_gap_eV": 0.17, "onset_of_direct_absorption_at_10_per_μm_eV": 4.0, "direct_absorption_at_589_nm_per_μm": 0, "efficiency_of_an_ideal_solar_cell_0.5_μm_thick_by_direct_absorption_percent": 0.4}, "ground_state": {"method": "r²SCAN+rVV10", "program": "dft", "energy_above_hull_meV_per_atom": 35, "magnetic_order": "antiferromagnetic"}, "notes_on_the_results": {"notes": ["Every transition is moved up by 0.61 eV, which makes the least direct gap 3.72 eV, as in HSE06. The band gap in HSE06 is 3.58 eV, and without phonons nothing is absorbed between the two.", "The transition across r²SCAN+rVV10's least direct gap is weak: its Kane energy 2|p|²/m is 0.04 eV, as a mean over polarisations (0.12 along a, 0.00 along b and 0.00 along c). The first transition at that point whose mean Kane energy is 1 eV or more lies 0.14 eV higher.", "Some polarisation reaches 1 per μm at 3.72 eV, and at 3.83 eV all of them do, a spread of 0.12 eV. By axis, it is first reached at 3.72 eV along a, 3.83 eV along b and 3.83 eV along c.", "Up to 11 eV, the mean ε₂, smoothed by 0.1 eV, has peaks of 6.4 at 5.1 eV, 6.5 at 5.9 eV and 6.9 at 7.4 eV."]}, "run_times": {"this_property": ["HSE06 single point with band energies (24 atoms, 12 k-points, bands at 6 k-points, spin-polarised): 65 s on 16 vCPUs (Intel Xeon).", "r²SCAN+rVV10 single point with independent-particle optics (24 atoms, 72 k-points, 269 bands, k·p interpolation between the k-points, spin-polarised): 4.7 min on 16 vCPUs (Intel Xeon).", "r²SCAN+rVV10 single point with independent-particle optics (24 atoms, 72 k-points, 1 k-point for the optics, 96 empty bands, spin-polarised): 2.0 min on 16 vCPUs (Intel Xeon).", "Together these used 2.1 vCPU-hours."]}}